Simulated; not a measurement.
{"material": "amorphous SiO₂/largely crystalline HfO₂ with an oxide layer of 75% V and 25% Zr", "family": "dipole layers between amorphous silica and largely crystalline hafnia", "design": {"dopant": "Zr", "codopant": "V", "share": 75}, "added_cations_1e14_per_cm2": {"V": 5.44, "Zr": 1.81}, "method": "Learned potentials made this structure. NEP89 quenched the two films, and PET-MAD relaxed them, and then, with every mass set to 25 u, melted the middle of the stack at 5000 K, held it at 3200 K for 4.5 ps, cooled it to 1400 K in 9 ps and then to 100 K, and relaxed it. r²SCAN at 500 eV (PAW, Γ point, dipole correction) then relaxed it for up to 12 steps, towards 0.12 eV/Å. Atoms tagged 0 stayed where the potentials put them, and those tagged 2 moved as one body. The undoped stacks' and crystalline oxides' values were calculated beforehand in the DFT code, with the same PAW files. A threshold shift is the vacuum step of a blank, which is the same stack with a layer of HfO₂, less this stack's.", "check_against_measurements": "This method missed its check: for six elements, differences between mean shifts were 0.32 V off, where 0.25 was allowed and predicting no change gives 0.44. That supports a large change's direction, and not its size. The other quantities are unchecked. No measured shift was compared for V. No measured shift was compared for Zr.", "limits": "There is no silicon channel, gate metal or fixed charge, and the layer was put at the interface by hand. The potentials have no explicit long-range electrostatics. PET-MAD's energies favour large dipoles more than r²SCAN's do, so it probably exaggerates differences between layers. The slab's free faces can set its gap. The melt's height is fixed by an assumed volume for each oxide, which the added thickness mostly repeats.", "note": "This is one small glass. Its step scatters from glass to glass by 0.6 to 1.2 V, depending on the layer, so only the mean of many is a prediction. A state's shares are as the DFT code divides it among the atoms, and another division would give other shares.", "zero_of_the_shifts": "The blank only adds HfO₂ to HfO₂, which should shift nothing, yet its vacuum step lies 0.26 ± 0.05 V from that of the stack with no layer, for an unknown cause. So the zero of these shifts is unsure by about that much, and those from the blank were mostly more negative than the measured ones. This layer's mean shift is negative from the blank and positive from the stack with no layer, so the calculation doesn't show which way it moves a threshold.", "threshold_shift_of_all_cells_V": {"mean": -0.141, "standard_error": 0.065, "cells": 125, "mean_from_the_stack_with_no_layer": 0.126}, "r2SCAN": {"vacuum_step_hafnia_less_silica_eV": -1.67, "slab_gap_eV": 1.993, "highest_filled_state_shares": {"Si": 0.0, "O": 0.95, "Hf": 0.05, "V": 0.0, "Zr": 0.0}, "lowest_empty_state_shares": {"Si": 0.0, "O": 0.28, "Hf": 0.02, "V": 0.7, "Zr": 0.0}, "threshold_shift_V": 0.403, "largest_force_left_eV_per_angstrom": 0.289, "dopants": {"V": {"effective_coordination_number": 4.01, "oxygen_bond_angstrom": 1.725, "share_of_its_oxygens_on_Si": 0.17, "share_of_its_oxygens_on_Hf": 0.74}, "Zr": {"effective_coordination_number": 4.55, "oxygen_bond_angstrom": 2.029, "share_of_its_oxygens_on_Si": 0.4, "share_of_its_oxygens_on_Hf": 0.5}}, "Si_O_Si_bridges": 41, "oxygens_on_one_Si": 14, "O_O_bonds": 0}, "structure_from_the_learned_potentials": {"cell_angstrom": [10.5, 10.5, 30.0], "elements": "Si O Si O O O O O O Si O O Si O O O Si O O O Si O O O Si O O O O O Si O Si Si Si Si Si Si O O O O O Si Si O O O Si O O Si O Si Si O O Si O Si O O O O Si O O O O O Si O O O O Hf O O O O Hf O O Hf O Hf Hf O O O O O Hf O Hf O Hf O Hf Hf Hf O Hf O Hf O Hf O Hf O O Hf O O Hf O Hf O O O O O O Hf Hf Hf Hf O O O O Hf O O O O O O O O O Hf O O V O O V O O O O O V V O V Zr O O O O O O O O O O Zr V O", "tags": "110101100111101110000000111110101111000111001001001010011001101110010001122221121222121211112112111212122211222112112211121112211222222211112212111111111111111111111111111", "positions_angstrom": [[4.003, 3.821, 15.751], [10.236, 10.484, 13.614], [9.562, 9.841, 6.574], [0.311, 6.014, 11.368], [8.583, 8.67, 5.966], [1.09, 3.654, 12.3], [1.562, 1.14, 11.922], [3.155, 3.699, 8.129], [9.185, 4.072, 5.87], [4.834, 6.695, 10.407], [2.727, 9.919, 10.41], [10.114, 8.564, 11.437], [7.581, 7.511, 9.737], [2.905, 9.26, 7.862], [4.18, 7.942, 9.591], [5.675, 3.386, 9.948], [2.756, 8.682, 9.375], [1.441, 1.63, 7.565], [7.373, 2.01, 6.049], [2.531, 6.176, 7.579], [7.741, 3.559, 6.5], [5.068, 5.57, 7.859], [2.299, 7.861, 5.639], [6.284, 1.317, 8.32], [2.469, 10.305, 11.949], [1.236, 2.862, 9.835], [9.143, 7.011, 9.679], [5.141, 4.176, 12.571], [7.917, 0.204, 12.304], [8.574, 0.166, 7.591], [7.426, 9.172, 12.451], [7.752, 3.458, 8.156], [4.623, 9.585, 13.918], [6.882, 2.571, 9.218], [4.97, 3.061, 11.405], [7.376, 1.663, 11.91], [7.122, 0.737, 7.064], [2.515, 6.272, 5.962], [0.587, 4.054, 7.585], [3.787, 10.464, 12.849], [5.734, 1.685, 11.872], [3.759, 5.505, 10.001], [2.121, 0.061, 5.661], [1.067, 1.28, 5.996], [0.776, 5.19, 12.672], [4.037, 5.784, 5.485], [10.129, 0.573, 5.662], [1.388, 7.777, 9.656], [3.575, 5.255, 8.414], [0.416, 9.106, 7.086], [0.646, 8.322, 17.207], [7.108, 8.424, 6.665], [2.135, 5.847, 13.245], [5.492, 5.781, 6.299], [1.964, 9.177, 6.536], [6.397, 6.429, 10.03], [6.034, 9.204, 13.25], [1.657, 3.068, 8.301], [7.347, 8.009, 8.225], [1.825, 2.618, 11.316], [10.193, 5.154, 13.907], [6.373, 9.893, 6.506], [4.719, 6.972, 11.967], [3.414, 2.766, 11.19], [0.033, 7.326, 10.464], [0.985, 2.749, 5.287], [1.237, 5.369, 5.414], [7.872, 2.043, 10.398], [6.233, 7.219, 6.033], [6.572, 4.59, 5.973], [0.334, 4.105, 5.984], [7.361, 8.591, 10.933], [5.811, 3.015, 19.354], [2.346, 8.226, 22.893], [0.583, 3.293, 24.708], [4.095, 7.113, 23.179], [5.84, 5.706, 22.694], [4.388, 9.769, 20.179], [4.065, 1.77, 20.942], [7.599, 0.486, 24.644], [6.004, 0.938, 20.275], [4.091, 3.297, 24.706], [0.589, 0.484, 24.65], [4.088, 1.862, 23.181], [1.252, 0.426, 15.975], [0.595, 7.11, 23.186], [6.432, 3.245, 17.233], [7.586, 3.296, 24.704], [4.239, 4.622, 20.492], [5.691, 7.595, 18.82], [10.179, 2.436, 14.908], [10.272, 0.573, 18.475], [9.337, 4.446, 24.281], [1.73, 9.37, 19.704], [6.18, 4.195, 20.994], [2.333, 0.45, 22.696], [0.372, 2.555, 19.214], [2.999, 7.089, 18.848], [6.628, 3.969, 14.068], [2.337, 4.445, 24.281], [2.43, 0.394, 20.657], [5.838, 2.977, 22.886], [1.503, 10.004, 17.834], [4.087, 5.737, 24.647], [0.585, 1.859, 23.179], [4.101, 8.545, 24.708], [8.341, 0.146, 17.968], [7.507, 7.139, 16.33], [5.84, 4.447, 24.275], [7.594, 8.546, 24.705], [5.845, 8.23, 22.884], [2.363, 5.832, 20.372], [9.604, 3.877, 19.969], [9.338, 5.706, 22.7], [0.658, 4.09, 15.655], [1.868, 5.807, 16.427], [9.348, 9.698, 24.277], [9.348, 8.227, 22.892], [4.659, 5.177, 15.101], [0.838, 1.61, 21.014], [7.237, 2.256, 21.138], [0.599, 8.542, 24.713], [0.598, 5.971, 18.843], [3.707, 3.026, 19.189], [8.738, 6.64, 14.683], [7.59, 1.862, 23.175], [5.848, 9.695, 24.276], [7.477, 5.639, 20.83], [7.379, 10.24, 19.664], [5.842, 0.453, 22.694], [7.586, 5.738, 24.653], [7.594, 7.113, 23.18], [4.091, 0.486, 24.649], [2.336, 2.974, 22.896], [9.343, 0.452, 22.689], [2.331, 5.701, 22.698], [0.46, 3.289, 17.381], [3.608, 9.446, 17.561], [5.294, 2.823, 15.448], [3.93, 8.206, 14.396], [0.589, 5.734, 24.658], [2.346, 9.695, 24.281], [8.536, 7.058, 18.849], [9.337, 2.98, 22.887], [4.217, 8.084, 19.56], [1.962, 3.928, 19.727], [6.746, 5.16, 18.066], [0.03, 8.862, 13.131], [6.497, 9.671, 17.176], [8.457, 8.338, 13.421], [1.72, 9.068, 12.716], [2.335, 1.42, 18.822], [7.777, 2.769, 13.011], [7.131, 6.786, 17.956], [10.299, 0.786, 15.18], [5.044, 1.232, 17.996], [0.65, 6.582, 17.253], [9.448, 5.744, 20.352], [7.321, 5.774, 13.719], [4.777, 0.044, 15.248], [0.114, 7.73, 14.344], [9.846, 5.831, 16.367], [4.168, 3.859, 17.394], [7.786, 1.942, 17.829], [9.012, 0.062, 16.007], [2.532, 3.469, 15.246], [7.576, 3.974, 15.831], [3.998, 7.198, 21.039], [3.945, 6.383, 13.64], [4.972, 10.328, 16.971], [0.647, 6.664, 21.132]]}, "structure_after_r2SCAN": {"cell_angstrom": [10.5, 10.5, 30.0], "elements": "Si O Si O O O O O O Si O O Si O O O Si O O O Si O O O Si O O O O O Si O Si Si Si Si Si Si O O O O O Si Si O O O Si O O Si O Si Si O O Si O Si O O O O Si O O O O O Si O O O O Hf O O O O Hf O O Hf O Hf Hf O O O O O Hf O Hf O Hf O Hf Hf Hf O Hf O Hf O Hf O Hf O O Hf O O Hf O Hf O O O O O O Hf Hf Hf Hf O O O O Hf O O O O O O O O O Hf O O V O O V O O O O O V V O V Zr O O O O O O O O O O Zr V O", "tags": "110101100111101110000000111110101111000111001001001010011001101110010001122221121222121211112112111212122211222112112211121112211222222211112212111111111111111111111111111", "positions_angstrom": [[4.569, 4.369, 15.659], [10.531, 10.714, 13.58], [9.562, 9.841, 6.574], [0.397, 6.228, 11.423], [8.583, 8.67, 5.966], [1.085, 3.781, 12.22], [1.696, 1.255, 11.97], [3.155, 3.699, 8.129], [9.185, 4.072, 5.87], [4.737, 6.781, 10.537], [2.723, 10.054, 10.367], [10.215, 8.799, 11.409], [7.554, 7.647, 9.794], [2.905, 9.26, 7.862], [4.14, 8.027, 9.69], [5.646, 3.374, 9.86], [2.74, 8.768, 9.389], [1.441, 1.63, 7.565], [7.373, 2.01, 6.049], [2.531, 6.176, 7.579], [7.741, 3.559, 6.5], [5.068, 5.57, 7.859], [2.299, 7.861, 5.639], [6.284, 1.317, 8.32], [2.57, 10.393, 11.93], [1.313, 2.858, 9.847], [9.121, 7.129, 9.779], [5.436, 4.404, 12.348], [8.038, 0.428, 12.381], [8.574, 0.166, 7.591], [7.571, 9.381, 12.451], [7.752, 3.458, 8.156], [4.834, 9.959, 13.892], [6.884, 2.571, 9.194], [5.064, 3.184, 11.376], [7.49, 1.867, 11.934], [7.122, 0.737, 7.064], [2.515, 6.272, 5.962], [0.587, 4.054, 7.585], [3.938, 10.636, 12.734], [5.849, 1.863, 11.949], [3.752, 5.561, 10.003], [2.121, 0.061, 5.661], [1.067, 1.28, 5.996], [0.794, 5.297, 12.653], [4.037, 5.784, 5.485], [10.129, 0.573, 5.662], [1.369, 7.876, 9.626], [3.575, 5.255, 8.414], [0.416, 9.106, 7.086], [1.3, 8.876, 17.094], [7.108, 8.424, 6.665], [2.107, 5.801, 13.457], [5.492, 5.781, 6.299], [1.964, 9.177, 6.536], [6.333, 6.631, 10.212], [6.16, 9.322, 13.227], [1.657, 3.068, 8.301], [7.347, 8.009, 8.225], [1.906, 2.722, 11.334], [10.254, 5.266, 13.913], [6.373, 9.893, 6.506], [4.441, 7.056, 12.102], [3.485, 2.969, 11.326], [0.036, 7.498, 10.484], [0.985, 2.749, 5.287], [1.237, 5.369, 5.414], [7.898, 2.123, 10.377], [6.233, 7.219, 6.033], [6.572, 4.59, 5.973], [0.334, 4.105, 5.984], [7.452, 8.818, 10.928], [6.534, 3.529, 19.197], [3.115, 8.914, 22.738], [1.352, 3.981, 24.553], [4.864, 7.8, 23.025], [6.609, 6.394, 22.539], [5.079, 10.468, 20.076], [4.773, 2.44, 20.809], [8.368, 1.174, 24.49], [6.73, 1.604, 20.336], [4.86, 3.985, 24.551], [1.358, 1.172, 24.496], [4.857, 2.55, 23.026], [1.947, 0.779, 15.734], [1.364, 7.798, 23.031], [7.075, 4.011, 17.049], [8.355, 3.983, 24.549], [5.037, 5.29, 20.271], [6.471, 8.362, 18.776], [10.83, 2.787, 14.903], [10.938, 1.27, 18.33], [10.106, 5.133, 24.126], [2.409, 10.005, 19.582], [6.967, 4.918, 20.746], [3.102, 1.137, 22.541], [1.1, 3.233, 19.105], [3.777, 7.742, 18.664], [6.894, 4.506, 13.705], [3.105, 5.132, 24.126], [3.138, 1.039, 20.508], [6.607, 3.665, 22.731], [2.111, 10.601, 17.718], [4.856, 6.424, 24.492], [1.353, 2.547, 23.024], [4.87, 9.233, 24.553], [8.968, 0.924, 17.786], [7.969, 7.686, 16.37], [6.608, 5.134, 24.12], [8.363, 9.233, 24.551], [6.614, 8.917, 22.73], [3.14, 6.483, 20.187], [10.337, 4.572, 19.849], [10.106, 6.393, 22.545], [1.244, 4.583, 15.486], [2.509, 6.457, 16.067], [10.116, 10.386, 24.122], [10.117, 8.915, 22.738], [5.012, 5.694, 14.794], [1.566, 2.274, 20.89], [8.027, 2.969, 20.995], [1.368, 9.23, 24.558], [1.411, 6.579, 18.65], [4.441, 3.622, 18.999], [8.923, 6.758, 14.671], [8.359, 2.549, 23.02], [6.616, 10.382, 24.121], [8.261, 6.402, 20.731], [8.039, 10.996, 19.483], [6.611, 1.14, 22.539], [8.354, 6.426, 24.498], [8.363, 7.8, 23.025], [4.86, 1.174, 24.494], [3.105, 3.661, 22.741], [10.112, 1.14, 22.535], [3.1, 6.389, 22.543], [1.118, 3.935, 17.272], [4.286, 10.118, 17.519], [5.904, 3.447, 15.332], [4.034, 8.745, 14.608], [1.358, 6.422, 24.503], [3.115, 10.383, 24.126], [9.326, 7.734, 18.704], [10.106, 3.668, 22.733], [4.922, 8.801, 19.398], [2.724, 4.56, 19.588], [7.456, 5.739, 18.214], [0.106, 9.05, 13.123], [7.103, 10.534, 16.986], [8.663, 8.646, 13.436], [1.878, 9.126, 12.701], [3.014, 2.052, 18.691], [7.976, 3.056, 12.918], [7.821, 7.4, 18.005], [10.941, 1.12, 15.044], [5.485, 2.055, 17.609], [1.29, 7.144, 17.043], [10.232, 6.448, 20.206], [7.71, 6.209, 13.255], [5.191, 0.578, 15.041], [0.269, 7.906, 14.322], [10.466, 6.281, 16.337], [4.876, 4.633, 17.264], [8.486, 2.72, 17.402], [9.755, 0.399, 16.016], [3.117, 3.849, 15.31], [7.947, 5.054, 15.562], [4.719, 7.898, 20.875], [3.707, 6.937, 13.902], [5.532, 11.066, 16.767], [1.441, 7.337, 20.959]]}, "run_times": ["melt and quench of 2 cells with the learned potential PET-MAD, 64 runs (171 atoms): 2,370 to 6,006 s each on 4 vCPUs (AMD EPYC, Intel Xeon).", "r²SCAN relaxation, 128 runs (171 atoms): 114 to 1,258 s each on 16 vCPUs (AMD EPYC, Intel Xeon).", "HSE06 single point, 3 runs (171 atoms): 1,173 to 1,382 s each on 16 vCPUs (Intel Xeon)."]}